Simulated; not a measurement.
{"subject": "Diffusion of one Re adatom on monolayer MoTe₂", "series": ["Adatoms on monolayer MoTe₂, in which the adatom changes", "Re adatoms on free-standing monolayers, in which the monolayer changes"], "substrate": "The cell has Mo₁₆Te₃₂ and one adatom, in 14.16 × 14.16 Å at 60°, and is 19.1 Å high. The sheet is free-standing, with no atom held, and its unstrained r²SCAN+rVV10 lattice constant is 3.540 Å. The clean slab was relaxed in each semilocal method, also from one random shake, which found nothing lower by over 0.02 eV.", "method": {"r²SCAN+rVV10": "Plane-wave PAW in the DFT code, with a cutoff of 450 eV (the middle of a smooth one), 2 × 2 k-points centred on Γ, Gaussian smearing of 0.01 eV extrapolated to zero, and a dipole correction. Spin is collinear, with a free moment. Each site and saddle is converged to 0.03 eV/Å on DFT's own forces, and each saddle's DFT curvature along its path is negative or nearly zero, unless a doubt says otherwise. Forces had an SCF tolerance of 1e-6 eV an atom, which is looser than the default. Each energy had the default, and the program's search for lower electronic states.", "rev-vdW-DF2": "Converged in the same way at its own lattice constant (-0.0%), with a cutoff of 420 eV. r²SCAN+rVV10's points didn't give its barriers, so it had a search of its own, from those paths.", "PBEsol": "Converged in the same way at its own lattice constant (-1.4%), with a cutoff of 420 eV. It had a search of its own, from r²SCAN+rVV10's paths. Its search took in a site that another search had found, and that proved lower in this method.", "HSE06+D3(BJ)": "Single points on r²SCAN+rVV10's structures, at 420 eV, with the search for lower electronic states. D3 has its published weights, under which its coefficients can jump along a path, so the barriers are HSE06's without it. Only each route's highest saddle was repeated.", "search": "The learned potential PET-MAD-S v1.6.0 and then PET-OMat-S v1.0.0, corrected to this case's 39 r²SCAN+rVV10 points, proposed the structures. From 8 unlike places it found 2 sites and traced 2 paths between sites. Exchange with the surface's atoms isn't covered. Every energy here is DFT's, but which sites a saddle joins, and the stability of each point in other directions, rest on that corrected potential.", "left_out": "The energies have no zero-point or thermal part, and no spin–orbit coupling. The cell is neutral, and the surface has no defects but those named."}, "known_errors": ["Against 87 measured barriers on flat faces, mostly of metals, r²SCAN+rVV10's median error is 26% (0.08 eV), more often too high than too low, which misses our mark of 20%. Between cases that share an adatom or a substrate and differ by over 0.1 eV, it has the right order in 169 of 186 pairs, with a mean error of 47% of the mean difference. The measurements have errors too, and those of different laboratories sometimes differ severalfold. Only 9 of them aren't on metals (Ge(001), Si(001), TiO2(110), graphene), and there the median error is 31% (0.09 eV), or 26% in PBEsol.", "Against 26 measured adsorption energies of metal atoms, nearly all on metals, r²SCAN+rVV10's median error is 26% (0.53 eV; always guessing the measured median gives 15%), and it binds too strongly in 21. That misses our mark of 10%.", "A harder search from other starts, begun on another potential, was made for 10 random cases of this sort. It changed 1 of 8 barriers by over 0.03 eV (+0.03 eV), and 1 more had a value in only one of the searches. Rearranged structures are only met by chance, and it met one over 0.1 eV below the usual search's lowest in none of those cases. In one its lowest site was 0.4 eV (15%) higher.", "In 5 random cases on sheets, a wider cell changed barriers by a mean of 0.01 eV (2% of their mean size) and at most 0.02 eV, and adsorption energies by a mean of 0.03 eV (1% of their mean size) and at most 0.08 eV. In 1 case the larger cell gave no barrier."], "meanings": "An adsorption energy is from the clean slab and the free atom, and is negative where the atom binds. A barrier for hopping is the highest saddle on the lowest route that was found from the adatom's lowest site to a copy of it, less that site's energy. A structure counts as rearranged, and not as a site, if an atom of the slab has left its place, or if the adatom lies over 2 Å below where it would touch the slab from above (by covalent radii).", "doubts": ["Some of these results are doubtful; see the notes after them."], "energies_eV": {"barrier for hopping, in the easiest direction": {"r²SCAN+rVV10": 0.68, "rev-vdW-DF2": 0.93, "PBEsol": 1.129, "HSE06": 0.493}, "adsorption energy": {"r²SCAN+rVV10": -1.46, "rev-vdW-DF2": -1.496, "PBEsol": -2.061, "HSE06+D3(BJ)": -1.497}, "adsorption energy in the rearranged structure": {"r²SCAN+rVV10": -4.787}}, "agreement_between_methods": ["The barrier for hopping spans 0.636 eV among these 4 methods, or 79% of their mean size.", "The adsorption energy spans 0.601 eV among these 4 methods, or 37% of their mean size.", "They agree on the sign of each energy that more than one of them gives."], "routes_in_r²SCAN+rVV10": {"barrier for hopping, in the easiest direction": "Routes of this height span the whole plane. On the corrected potential one of them has 2 moves, of 2.2 and 2.3 Å, and advances by (-3.5, 0.0) Å."}, "sites_and_saddles_in_r²SCAN+rVV10": {"lowest site": {"place": "the site above Mo", "nearest_neighbours_A": "2 Te at 2.51, 1 Te at 2.54, 1 Mo at 2.72", "height_over_the_clean_slab's_outermost_atom_A": 1.09, "most_displaced_atom_of_the_slab": "Te, by 0.39 Å", "adatom's_Bader_charge_e": 0.02, "adatom's_Hirshfeld_moment_muB": 2.03, "cell's_moment_muB": 3.0, "highest_filled_and_lowest_empty_level_at_the_sampled_k_points_from_the_vacuum_eV": {"r²SCAN+rVV10": [-4.62, -3.98], "HSE06+D3(BJ)": [-4.75, -3.66]}, "atoms_around_the_adatom_A": "Re 0.00 0.00 0.00; Te -1.92 1.33 -0.93; Te 0.19 -2.33 -0.93; Te 2.03 1.17 -0.98; Mo 0.10 0.06 -2.72; Te -3.43 -1.98 -1.06"}, "saddle of the hop": {"energy_over_the_lowest_site_eV": 0.68, "place": "0.9 Å from a hexagon's centre", "nearest_neighbours_A": "2 Te at 2.82", "height_over_the_clean_slab's_outermost_atom_A": 2.16, "most_displaced_atom_of_the_slab": "Te, by 0.05 Å", "adatom's_Bader_charge_e": 0.17, "adatom's_Hirshfeld_moment_muB": 4.61, "cell's_moment_muB": 5.0, "highest_filled_and_lowest_empty_level_at_the_sampled_k_points_from_the_vacuum_eV": {"r²SCAN+rVV10": [-4.2, -3.78], "HSE06+D3(BJ)": [-4.17, -3.58]}, "adatom's_rough_share_of_the_motion_along_the_path": 0.96, "atoms_around_the_adatom_A": "Re 0.00 0.00 0.00; Te 1.79 -0.15 -2.17; Te -1.79 -0.15 -2.17; Te 0.00 2.87 -2.12; Te 0.00 -3.24 -2.14; Mo 0.00 -1.20 -3.94"}, "other site 1": {"energy_over_the_lowest_site_eV": 0.585, "place": "a hexagon's centre", "nearest_neighbours_A": "3 Te at 2.91", "height_over_the_clean_slab's_outermost_atom_A": 2.1, "most_displaced_atom_of_the_slab": "Mo, by 0.02 Å", "adatom's_Bader_charge_e": 0.18, "adatom's_Hirshfeld_moment_muB": 4.56, "cell's_moment_muB": 5.0, "highest_filled_and_lowest_empty_level_at_the_sampled_k_points_from_the_vacuum_eV": {"r²SCAN+rVV10": [-4.15, -3.78]}, "atoms_around_the_adatom_A": "Re 0.00 0.00 0.00; Te 0.00 2.03 -2.09; Te 1.75 -1.02 -2.09; Te -1.76 -1.02 -2.09; Mo 1.77 1.02 -3.88; Mo -1.78 1.02 -3.88; Mo 0.00 -2.05 -3.88"}, "rearranged structure": {"energy_over_the_lowest_site_eV": -3.328, "place": "beneath the surface", "nearest_neighbours_A": "3 Mo at 2.53, 6 Te at 2.70", "height_over_the_clean_slab's_outermost_atom_A": -1.8, "most_displaced_atom_of_the_slab": "Mo, by 0.49 Å", "adatom's_Bader_charge_e": -0.01, "adatom's_Hirshfeld_moment_muB": 0.45, "cell's_moment_muB": 3.0, "highest_filled_and_lowest_empty_level_at_the_sampled_k_points_from_the_vacuum_eV": {"r²SCAN+rVV10": [-4.27, -4.06]}, "atoms_around_the_adatom_A": "Re 0.00 0.00 0.00; Mo -2.19 1.27 0.00; Mo 0.00 -2.53 0.00; Mo 2.19 1.27 0.00; Te -1.79 -1.03 1.74; Te 0.00 2.06 1.74; Te 1.79 -1.03 1.74; Te -1.79 -1.03 -1.74; Te 1.79 -1.03 -1.74; Te 0.00 2.06 -1.74; Mo 0.00 4.16 0.00; Mo 3.61 -2.08 0.00; Mo -3.61 -2.08 0.00"}}, "in_the_other_searches": {"rev-vdW-DF2": {"lowest site": {"place": "the site above Mo", "nearest_neighbours_A": "1 Te at 2.52, 2 Te at 2.54, 1 Mo at 2.70", "size_of_the_adatom's_moment_muB": 1.84}, "saddle of the easiest hop": {"place": "0.8 Å from a hexagon's centre", "nearest_neighbours_A": "2 Te at 2.82", "size_of_the_adatom's_moment_muB": 4.39}}, "PBEsol": {"lowest site": {"place": "the site above Mo", "nearest_neighbours_A": "2 Te at 2.50, 1 Te at 2.53, 1 Mo at 2.71", "size_of_the_adatom's_moment_muB": 1.84}, "saddle of the easiest hop": {"place": "0.8 Å from a hexagon's centre", "nearest_neighbours_A": "2 Te at 2.56", "size_of_the_adatom's_moment_muB": 3.46}}}, "clean_surface": {"band_edges_on_a_Γ_centred_3x3_mesh_from_the_vacuum_eV": {"r²SCAN+rVV10": [-5.07, -3.9], "HSE06+D3(BJ)": [-5.21, -3.7]}, "the_same_at_the_k_points_of_the_adatom's_runs,_which_can_miss_the_edges": {"r²SCAN+rVV10": [-5.17, -3.78], "HSE06+D3(BJ)": [-5.31, -3.57]}}, "free_atom": {"moment_muB": {"r²SCAN+rVV10": 5.0, "rev-vdW-DF2": 5.0, "PBEsol": 5.0, "HSE06+D3(BJ)": 5.0}}, "notes_on_the_results": {"doubts": ["The search met a structure in which the atom has gone beneath the surface, or displaced or reacted with its atoms, and which is 3.33 eV lower in r²SCAN+rVV10, 3.26 eV lower in rev-vdW-DF2 and 3.22 eV lower in PBEsol. So any barriers are those of a metastable adatom, and the barrier to that structure, which wasn't calculated, may be lower.", "In r²SCAN+rVV10 and PBEsol a path between sites that is lower than the hop leads down into a rearranged structure, on the corrected potential. It wasn't counted as a hop, so the atom may well sink or react before it hops, and no rates are given.", "In r²SCAN+rVV10, rev-vdW-DF2, PBEsol and HSE06+D3(BJ) the spin differs between a site and its saddle. The barrier assumes that it changes freely, and a crossing of the two states elsewhere on the path could lie higher."]}, "run_times": ["r²SCAN+rVV10 scan of a sheet's lattice constant in the DFT code (3 atoms): 17 s on 8 vCPUs (AMD EPYC).", "r²SCAN+rVV10 relaxation of a clean slab (48 atoms): 219 s on 16 vCPUs (AMD EPYC).", "search for sites and paths on the learned potential PET-MAD-S v1.6.0 (49 atoms): 89 s on 8 vCPUs (Intel Xeon).", "r²SCAN+rVV10 single points that steer the search in the DFT code, 8 runs (49 atoms): 13 to 29 s each on one H100.", "search for sites and paths on the learned potential PET-OMat-S v1.0.0, corrected to the DFT points so far, 13 runs (49 atoms): 79 to 322 s each on 8 vCPUs (AMD EPYC, Intel Xeon).", "r²SCAN+rVV10 points that settle a minimum, and its search for lower states, in the DFT code, 5 runs (49 atoms): 39 to 67 s each on one H100.", "r²SCAN+rVV10 points that settle a saddle, and its search for lower states, in the DFT code (49 atoms): 48 s on one H100.", "r²SCAN+rVV10 single point of a clean slab, with the search for lower states, in the DFT code (48 atoms): 441 s on 16 vCPUs (Intel Xeon).", "r²SCAN+rVV10 states of a free atom in the DFT code (1 atoms): 34 s on 8 vCPUs (AMD EPYC).", "r²SCAN+rVV10 single point of a clean slab, for its band edges, in the DFT code (48 atoms): 10 s on 32 vCPUs (Intel Xeon).", "r²SCAN+rVV10 single points for the adatom's vibrations in the DFT code, 2 runs (49 atoms): 24 to 29 s each on one H100.", "rev-vdW-DF2 scan of a sheet's lattice constant in the DFT code (3 atoms): 22 s on 8 vCPUs (AMD EPYC).", "rev-vdW-DF2 relaxation of a clean slab, 2 runs (48 atoms): 20 to 241 s each on 16 vCPUs (Intel Xeon 6975P-C, Intel Xeon Platinum 8488C).", "rev-vdW-DF2 single point of a clean slab, with the search for lower states, in the DFT code (48 atoms): 79 s on 16 vCPUs (AMD EPYC).", "rev-vdW-DF2 states of a free atom in the DFT code (1 atoms): 17 s on 8 vCPUs (AMD EPYC).", "rev-vdW-DF2 points that settle a saddle, and its search for lower states, in the DFT code (49 atoms): 39 s on one H100.", "rev-vdW-DF2 points that settle a minimum, and its search for lower states, in the DFT code, 4 runs (49 atoms): 33 to 61 s each on one H100.", "rev-vdW-DF2 single points that steer the search in the DFT code, 4 runs (49 atoms): 12 to 23 s each on one H100.", "PBEsol scan of a sheet's lattice constant in the DFT code (3 atoms): 17 s on 8 vCPUs (AMD EPYC).", "PBEsol relaxation of a clean slab, 2 runs (48 atoms): 15 to 191 s each on 16 vCPUs (AMD EPYC, Intel Xeon).", "PBEsol single point of a clean slab, with the search for lower states, in the DFT code (48 atoms): 82 s on 16 vCPUs (Intel Xeon).", "PBEsol states of a free atom in the DFT code (1 atoms): 11 s on 8 vCPUs (AMD EPYC).", "PBEsol points that settle a saddle, and its search for lower states, in the DFT code (49 atoms): 54 s on one H100.", "PBEsol points that settle a minimum, and its search for lower states, in the DFT code, 5 runs (49 atoms): 30 to 56 s each on one H100.", "PBEsol single points that steer the search in the DFT code, 4 runs (49 atoms): 12 to 20 s each on one H100.", "HSE06+D3(BJ) single point of a clean slab, with the search for lower states, in the DFT code (48 atoms): 46 s on one H100.", "HSE06+D3(BJ) states of a free atom in the DFT code (1 atoms): 40 s on 8 vCPUs (AMD EPYC 9755).", "HSE06+D3(BJ) single point of a clean slab, for its band edges, in the DFT code (48 atoms): 9 s on one H100.", "HSE06+D3(BJ) single points, with the search for lower states, in the DFT code (49 atoms): 135 s on one H100."]}